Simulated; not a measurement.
{"formula": "C9H12N4S2", "space_group": "Fdd2", "property": "refractive index and optical absorption", "method": {"name": "r²SCAN+rVV10 by independent particles, moved to HSE06's gap, without excitons, local fields, phonons or spin–orbit coupling", "program": "dft", "known_error": "In our tests on three crystals of molecules or rare-gas atoms the refractive index was 6 to 9% too high, partly because their relaxed cells are denser than the measured ones."}, "notes": ["Local fields, which are strong in a molecule or a molecular ion, would lower the index most along its bonds, and can halve the birefringence.", "The onsets rest on HSE06's gap, which is too narrow in such crystals, and leave out excitons, which lower a real edge and so take back much of that error, or reverse it. In our two tests, that gap lay 0.3 and 0.4 eV above the measured edge of absorption.", "The remaining notes are on the crystal's structure and ground state.", "In a crystal of molecules, the gap in r²SCAN+rVV10 was typically 35 to 45% narrower than by G₀W₀ in our tests."], "structure": {"cell": {"a": 13.413, "b": 35.674, "c": 4.359}, "sites": [["C", "8a", 0, 0, 0], ["C", "16b", 0.016, 0.0539, 0.6355], ["C", "16b", 0.0663, 0.3055, 0.8571], ["C", "16b", 0.0895, 0.1024, 0.2913], ["C", "16b", 0.0908, 0.2775, 0.0527], ["H", "16b", -0.0057, 0.3149, 0.7782], ["H", "16b", 0.0199, 0.1003, 0.1636], ["H", "16b", 0.0535, 0.4848, 0.6427], ["H", "16b", 0.045, 0.2583, 0.1801], ["H", "16b", 0.092, 0.1289, 0.4168], ["H", "16b", 0.0974, 0.3511, 0.3843], ["N", "16b", 0.0563, 0.0265, 0.8176], ["N", "16b", 0.0957, 0.071, 0.5022], ["S", "16b", 0.1054, 0.4361, 0.0858]], "relaxed_in": "r²SCAN+rVV10", "starting_structure": "a measured one from the Crystallography Open Database"}, "values": {"refractive_index_at_long_wavelengths": 1.83, "electronic_permittivity": 3.37, "refractive_index_at_589_nm": 1.89, "refractive_index_at_589_nm_by_polarisation": {"along a": 2.09, "along b": 1.81, "along c": 1.75}, "birefringence_at_long_wavelengths": 0.286, "birefringence_at_589_nm": 0.335, "abbe_number": 21, "onset_of_direct_absorption_at_1_per_μm_eV": 4.34, "onset_above_band_gap_eV": 0.16, "onset_of_direct_absorption_at_10_per_μm_eV": 4.43, "direct_absorption_at_589_nm_per_μm": 0, "efficiency_of_an_ideal_solar_cell_0.5_μm_thick_by_direct_absorption_percent": 0.0}, "ground_state": {"method": "r²SCAN+rVV10", "program": "dft", "energy_above_hull_meV_per_atom": 183, "magnetic_order": "none"}, "notes_on_the_results": {"notes": ["Every transition is moved up by 0.77 eV, which makes the least direct gap 4.23 eV, as in HSE06. The band gap in HSE06 is 4.18 eV, and without phonons nothing is absorbed between the two.", "The transition across r²SCAN+rVV10's least direct gap, at Γ, is weak: its Kane energy 2|p|²/m is 0.15 eV, as a mean over polarisations (0.00 along a, 0.00 along b and 0.45 along c). The first transition at that point whose mean Kane energy is 1 eV or more lies 0.26 eV higher.", "Some polarisation reaches 1 per μm at 4.26 eV, and at 4.39 eV all of them do, a spread of 0.13 eV. By axis, it is first reached at 4.37 eV along a, 4.39 eV along b and 4.26 eV along c.", "Up to 11 eV, the mean ε₂, smoothed by 0.1 eV, has peaks of 5.0 at 4.8 eV, 3.9 at 7.6 eV and 2.8 at 9.4 eV."]}, "run_times": {"this_property": ["HSE06 single point with band energies (54 atoms, 15 k-points, bands at 4 k-points): 35 s on 16 vCPUs (AMD EPYC).", "r²SCAN+rVV10 single point with independent-particle optics (54 atoms, 81 k-points, 208 bands, k·p interpolation between the k-points): 50 s on 16 vCPUs (AMD EPYC).", "r²SCAN+rVV10 single point with independent-particle optics (54 atoms, 81 k-points, 1 k-point for the optics, 75 empty bands): 36 s on 16 vCPUs (AMD EPYC).", "Together these used 32 vCPU-minutes."]}}